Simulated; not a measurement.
{"formula": "Sr4Sn5Ge2", "space_group": "P2/m", "property": "Bader charges", "method": {"name": "r²SCAN, with Bader's analysis of the density", "program": "our DFT code", "known_error": "In our tests on over 100 crystals, our DFT code's and VASP's mean charges of an element differed by 0.01 e in the median, and by about 0.3 e at most, in perchlorates, where our DFT code's match a calculation with all the electrons."}, "notes": ["Sites are numbered by element in the order of the structure's list, and are given only where an element's atoms differ by 0.05 e or more.", "A Bader charge is not an oxidation state: in a salt it's usually smaller, and in an alloy it also counts how the atoms share the space.", "Our own script averages the atoms' charges, and gives any maximum of the density on a bond between two like atoms of a non-metal or metalloid to those atoms.", "Electrons between the atoms, as in an electride, count as an atom's unless the density has a maximum there.", "The values leave out spin–orbit coupling."], "structure": {"cell": {"a": 7.751, "b": 4.841, "c": 8.935, "beta": 91.24}, "sites": [["Sr", "2m", 0.2554, 0, 0.6088], ["Sr", "2m", 0.2809, 0, 0.1368], ["Sn", "1b", 0, 0.5, 0], ["Sn", "2n", 0.0676, 0.5, 0.3461], ["Sn", "2n", 0.3734, 0.5, 0.8726], ["Ge", "2n", 0.4199, 0.5, 0.3765]], "relaxed_in": "r²SCAN", "starting_structure": "a calculated one from the Alexandria database"}, "values": {"mean_charges_e": {"Sr": 1.36, "Sn": -0.71, "Ge": -0.93}, "charges_of_unlike_sites_e": {"Sn1": -0.56, "Sn2": -0.72, "Sn3": -0.78}, "mean_basin_volumes_Å3": {"Sr": 21.1, "Sn": 37.9, "Ge": 30.5}}, "ground_state": {"method": "r²SCAN", "program": "our DFT code", "energy_above_hull_meV_per_atom": 54, "magnetic_order": "none"}, "run_times": {"this_property": ["Our DFT code, r²SCAN single point with Bader charges (11 atoms, 280 k-points): 17 s on 16 vCPUs (AMD EPYC)."]}}